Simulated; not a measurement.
{"title": "A matched pair for the selective deposition of Mo: MoF₆, with no inhibitor, on Mo(110) and on SiOCH", "precursor": "MoF₆ [molybdenum hexafluoride]", "co-reactant": "H₂ [hydrogen]", "series": ["Selective deposition: each precursor, with no inhibitor, on two surfaces. The first is bare Mo(110), and the second is methylated amorphous SiO₂ (a model of SiOCH), with 2.8 Si–CH₃ and 1.4 OH per nm²", "Selective deposition: MoF₆ [molybdenum hexafluoride], with no inhibitor, on two surfaces. The first is bare Mo(110), and the second is each member in turn"], "method": "Plane-wave PAW DFT, on periodic slabs. Learned potentials quenched any glass and proposed the poses and paths, and r²SCAN+rVV10 refined the lowest, so it gives the structures, bond lengths and charges. The other functionals' energies are single points on those structures, with hybrids only where the slab has a gap. A lower pose or path may exist, and only a few sorts of first reaction were searched.", "known_errors": "Such calculations failed our test of whether they predict a measured selectivity. A kinetic rule, which we fixed beforehand, turned their energies into a call of growth on one surface, on the other, or with no selectivity. It was right for 22 of 50 published cases (44%), where always saying “no selectivity” is right for 25. Of the 25 selective cases it got 6 and had 3 backwards, and it called 9 of the other 25 selective. Where all the functionals agreed it was right for 19 of 38. On 24 further cases it got 11, as does that same guess. This tests the slabs, the energies and that rule together, and says nothing of any one energy's accuracy. The simpler comparisons of rates that are given here weren't tested themselves, and neither they nor the methods' agreement should be read as a forecast of whether or where a film grows. Each surface is one small, ideal patch, which is taken to stay as it is. A rate is that of the most reactive site that was found, however scarce, so a face with few such sites can seem as reactive as one with many. Steps, grain boundaries, dirt, later reactions, the precursor's decomposition in the gas and the growth of nuclei are left out, so a ratio of first steps' rates isn't a film's selectivity. This method's transition states missed our check against measurements: r²SCAN+rVV10 put 18 of 19, mostly of small molecules on silicon and metals, lower against the gas than experiments do, and was off by 0.38 eV on average (76% of their mean size, or 3.7 decades in a rate at 250 °C), and rev-vdW-DF2 by 0.30 eV (59%). A second check judged r²SCAN+rVV10's mean errors by pass marks that we fixed beforehand. Its measurements are mostly of small molecules, and its desorptions mostly of weakly bound ones, near 200 K. The 55 free-energy barriers to desorption from metals were 22% off, mostly too high, which passes, but is no better than guessing one value for all (rev-vdW-DF2 was 30% off, mostly too low, and misses). Without Au and Ag r²SCAN+rVV10's error is 32%, which would miss. The 31 on bare oxides and graphite were 18% off, which passes (rev-vdW-DF2 was 29% off, and misses). The 20 prefactors of desorption were 1.5 decades off, mostly too high, which only just passes, but is no better than guessing one value for all. The 16 free-energy barriers to a first reaction on metals were 26% off, mostly too low, which misses (rev-vdW-DF2 was 26% off, mostly too low, and misses). The 14 free-energy barriers to a layer's decomposition on metals were 51% off, mostly too high, which misses, and is no better than guessing one value for all (rev-vdW-DF2 was 50% off, and misses). The worst was four times too high, in a perfect layer that left its fragments no free site, and 3 more layers gave no value. The 10 chances that a precursor reacts at a collision were 4.2 decades off, too high in 8, which misses, and is no better than guessing one value for all (rev-vdW-DF2 was 4.0 decades off, too high in 8, and misses). About half of those references are our estimates from the dose that saturates a face, whereas the calculation is for its best site. The 12 chances that H₂ or CH₄ reacts at a collision with a metal were 1.6 decades off, too high in 12, which passes (rev-vdW-DF2 was 1.0 decades off, too high in 10, and passes). The 43 full layers' densities were 27% off, which misses. On metals the outcome was right for 42 of 43 molecules that react on heating, and 18 of 27 that leave whole, which misses. Another 5 of its slowest cases hadn't ended. No rate was checked for a precursor of Mo, Ru or Hf, on a native oxide, or for any precursor on a layer. The SiOCH slab may not be in its lowest form. ", "definitions": "Energies are electronic ones, in eV, with no zero-point term. A binding energy, a top and a reaction energy count from the surface and the molecule apart, and are negative where they lie lower. A reaction's top is its highest saddle, or what stands in for one, and its products may lie higher still. Its barrier is that top above the whole molecule's bound state, as it's given. No barrier was searched between that state and the gas or a path's start, so the desorption barrier is taken as the binding's size. A reaction's values are those of the site where its path was followed, and its product may lie lower at another. A table of the fastest reaction's rates takes each method's own fastest at each temperature. A star marks what is bound to the surface, and ·H a molecule or ligand that has taken up a hydrogen.", "rates": {"about": "Rates are by transition-state theory, from each named method's energies on r²SCAN+rVV10's structures, with a value for each temperature. The spread is the range of the methods' logarithms. rev-vdW-DF2 and optB88-vdW are close kin, so their agreement shows little. Gases are ideal, with their translation, rigid rotation, symmetry number and spin. Calculated vibrations are r²SCAN+rVV10's harmonic ones, of the whole molecule and of the surface's light atoms that it engages. A small imaginary one counts as real, and any under 50 cm⁻¹ is raised to that. Estimated vibrations come from a rule of ours, which turns a gas's rigid motions into soft vibrations and is fitted to calculated ones, so their prefactors are only typical ones. On 919 calculated states, most of them outside that fit, it misses the free energy's thermal part by 12% on average (about 13-fold in a rate at 280 °C), and by far more with bulky ligands, so it's shifted to match a like calculated state where there is one. Every site is taken to cover 0.2 nm², to match the calculated one, to ignore its neighbours and to trap each molecule that strikes it while it's empty. Desorption follows from that by detailed balance. “At once” marks a constant over kT/h, about 10¹³ s⁻¹, where this theory fails and no spread is given. A reaction's rate is how fast an unreacted site is converted for good, if that were its only reaction. A product can fall back until its by-product leaves, or until a further step uses it up, which is assumed to take a second. Only the time that a site spends unreacted is counted, so a rate can exceed that step's. A reaction with no barrier, whose product lies below the bound molecule, is taken straight from the gas, with no wait as that molecule, so its rate is an upper limit. An H atom that splits off an arriving molecule on a metal is assumed not to return. The rate includes the wait for a molecule, so it can't exceed the collisions, and methods that all reach that limit may still differ on the barrier. Tunnelling, other conformers and a weakly bound molecule's free gliding are left out, so the spread isn't the whole error. These are single steps on an ideal face, and not rates of growth.", "celsius": [250, 400, 550], "pressures_Pa": {"precursor": 10, "co-reactant": 100}}, "surfaces": {"Mo(110)": {"is": "bare Mo(110)", "work_function_eV": {"r²SCAN+rVV10": 4.74}}, "SiOCH": {"is": "methylated amorphous SiO₂ (a model of SiOCH), with 2.8 Si–CH₃ and 1.4 OH per nm²", "note": "This is one patch of 1.5 nm² of one glass, whose sites differ from each other and from other patches'. It has strained small rings, and hollows about 5 Å deep. Its methyls are all on top, where a real low-k film also has them inside, and often pores.", "slab's_band_edges_from_the_vacuum_eV": {"r²SCAN+rVV10": {"highest_filled": -7.73, "lowest_empty": -1.43}, "HSE06-D3(BJ)": {"highest_filled": -8.57, "lowest_empty": -1.24}}}}, "precursor_on_the_clean_surfaces": {"Mo(110)": {"cell": "1.12 nm², 64 atoms before the gas, 3×3 k-points and 570 eV", "whole_molecule": {"held_by": "4 bonds between its F and the face's Mo and 2 bonds between its Mo and the face's Mo", "shortest_distances_Å": {"its F to the face's Mo": 2.07, "its Mo to the face's Mo": 3.21}, "its_most_stretched_bond": "Mo–F, by 13%", "bader_charge_of_the_bound_molecule_e": -1.64, "binding_energy_eV": {"r²SCAN+rVV10": -3.39, "rev-vdW-DF2": -2.59, "optB88-vdW": -2.79, "spread": "0.80 eV (24%)"}, "vibrations": "calculated", "desorption": {"log10_prefactor_per_second_at_400_C": 15.7, "log10_rate_constant_per_second": {"r²SCAN+rVV10": [-15.9, -8.8, -4.3], "rev-vdW-DF2": [-8.1, -2.8, 0.6], "optB88-vdW": [-10.0, -4.3, -0.7], "spread": [7.8, 6.0, 4.9]}}}, "fastest_reaction_by_r²SCAN+rVV10_at_400_C": {"equation": "MoF₆ → MoF₄* + F* + F*", "doubts": ["Some of these results are doubtful; see the notes after them."], "sort": "a reaction in which its Mo–F bond parts", "bader_charge_of_the_gas's_atoms_at_its_end_e": -3.02, "reaction_energy_eV": {"r²SCAN+rVV10": -6.16, "rev-vdW-DF2": -5.26, "optB88-vdW": -5.4, "spread": "0.90 eV (15%)"}, "vibrations": "calculated", "notes_on_the_results": {"doubts": ["No barrier was found on the path to its product, so its rate is an upper limit.", "Its reaction energy is that of a lower form of the product, to which no way was calculated."]}}, "log10_rate_of_the_fastest_reaction_per_site_per_second": {"r²SCAN+rVV10": [4.2, 4.1, 4.1], "rev-vdW-DF2": [4.2, 4.1, 4.1], "optB88-vdW": [4.2, 4.1, 4.1], "spread": [0.0, 0.0, 0.0]}, "other_reactions": [{"equation": "MoF₆ → MoF₄* + F* + F*, in which further bonds part too", "doubts": ["Some of these results are doubtful; see the notes after them."], "r²SCAN+rVV10": {"top_eV": -3.38, "reaction_energy_eV": -6.08}, "notes_on_the_results": {"doubts": ["Bonds other than its own changed too, and the energies include that.", "Its reaction energy is that of a lower form of the product, to which no way was calculated."]}}]}, "SiOCH": {"cell": "1.45 nm², 109 atoms before the gas, 1×1 k-points and 570 eV", "whole_molecule": {"held_by": "no bond or hydrogen bond, going by distances", "shortest_distances_Å": {"its F to the face's H": 2.24}, "bader_charge_of_the_bound_molecule_e": -0.05, "binding_energy_eV": {"r²SCAN+rVV10": -0.53, "rev-vdW-DF2": -0.4, "optB88-vdW": -0.63, "HSE06-D3(BJ)": -0.56, "ωB97M-V": -0.49, "spread": "0.23 eV (43%)"}, "vibrations": "calculated", "desorption": {"log10_prefactor_per_second_at_400_C": 15.2, "log10_rate_constant_per_second": {"r²SCAN+rVV10": [11.5, 12.3, 12.8], "rev-vdW-DF2": [12.8, "at once", "at once"], "optB88-vdW": [10.5, 11.6, 12.2], "HSE06-D3(BJ)": [11.2, 12.1, 12.7], "ωB97M-V": [11.8, 12.6, 13.1], "spread": [2.3, null, null]}}}, "fastest_reaction_by_r²SCAN+rVV10_at_400_C": {"equation": "O–H* + MoF₆ → O–MoF₅* + HF", "sort": "exchange of its F with the face's O–H", "lengths_at_its_top_Å": {"O–H, parting": 1.26, "H–F, forming": 1.08, "Mo–O, forming": 2.04}, "barrier_eV": {"r²SCAN+rVV10": 0.8, "rev-vdW-DF2": 0.9, "optB88-vdW": 0.98, "HSE06-D3(BJ)": 0.99, "ωB97M-V": 0.92, "spread": "0.19 eV (24%)"}, "top_eV": {"r²SCAN+rVV10": 0.27, "rev-vdW-DF2": 0.5, "optB88-vdW": 0.35, "HSE06-D3(BJ)": 0.43, "ωB97M-V": 0.43, "spread": "0.23 eV (85%)"}, "reaction_energy_with_the_by_product_in_the_gas_eV": {"r²SCAN+rVV10": -0.21, "rev-vdW-DF2": -0.16, "optB88-vdW": -0.29, "HSE06-D3(BJ)": -0.38, "ωB97M-V": -0.24, "spread": "0.22 eV (105%)"}, "desorption_barrier_of_the_by_product_eV": {"r²SCAN+rVV10": 0.36, "rev-vdW-DF2": 0.26, "optB88-vdW": 0.31, "HSE06-D3(BJ)": 0.25, "ωB97M-V": 0.3, "spread": "0.11 eV (31%)"}, "vibrations": "calculated", "log10_prefactor_per_second_at_400_C": 10.9}, "log10_rate_of_the_fastest_reaction_per_site_per_second": {"r²SCAN+rVV10": [-3.1, -2.5, -2.1], "rev-vdW-DF2": [-5.4, -4.3, -3.5], "optB88-vdW": [-3.9, -3.1, -2.6], "HSE06-D3(BJ)": [-4.7, -3.8, -3.1], "ωB97M-V": [-4.7, -3.8, -3.1], "spread": [2.3, 1.8, 1.4]}, "other_reactions": [{"equation": "MoF₆ → MoF₅* + F*, opening one of the face's Si–O bonds", "r²SCAN+rVV10": {"top_eV": 0.36, "reaction_energy_eV": -0.81}, "notes_on_the_results": {"doubts": ["At 400 °C its product mostly falls back."]}}]}}, "co_reactant_on_the_clean_surface": {"Mo(110)": {"cell": "1.12 nm², 64 atoms before the gas, 3×3 k-points and 510 eV", "whole_molecule": {"held_by": "2 bonds between its H and the face's Mo", "shortest_distances_Å": {"its H to the face's Mo": 1.88}, "its_most_stretched_bond": "H–H, by 17%", "bader_charge_of_the_bound_molecule_e": -0.17, "binding_energy_eV": {"r²SCAN+rVV10": -0.5, "rev-vdW-DF2": -0.4, "optB88-vdW": -0.35, "spread": "0.15 eV (30%)"}, "vibrations": "calculated", "desorption": {"log10_prefactor_per_second_at_400_C": 14.4, "log10_rate_constant_per_second": {"r²SCAN+rVV10": [10.2, 11.2, 11.7], "rev-vdW-DF2": [11.1, 11.9, 12.3], "optB88-vdW": [11.6, 12.3, 12.6], "spread": [1.4, 1.1, 0.9]}}}, "fastest_reaction_by_r²SCAN+rVV10_at_400_C": {"equation": "H₂ → H* + H*", "doubts": ["Some of these results are doubtful; see the notes after them."], "sort": "scission of its H–H bond", "lengths_at_its_top_Å": {"H–H, parting": 1.06}, "bader_charge_of_the_gas's_atoms_at_its_end_e": -0.98, "barrier_eV": {"r²SCAN+rVV10": 0.05, "rev-vdW-DF2": 0.07, "optB88-vdW": 0.08, "spread": "0.03 eV"}, "top_eV": {"r²SCAN+rVV10": -0.45, "rev-vdW-DF2": -0.34, "optB88-vdW": -0.27, "spread": "0.18 eV (40%)"}, "reaction_energy_eV": {"r²SCAN+rVV10": -1.62, "rev-vdW-DF2": -1.41, "optB88-vdW": -1.33, "spread": "0.29 eV (18%)"}, "vibrations": "calculated", "log10_prefactor_per_second_at_400_C": 13.0, "notes_on_the_results": {"doubts": ["By r²SCAN+rVV10 at 400 °C its H could return within a second, so its rate holds only if that H is carried off."]}}, "log10_rate_of_the_fastest_reaction_per_site_per_second": {"r²SCAN+rVV10": [6.2, 6.2, 6.1], "rev-vdW-DF2": [6.2, 6.1, 6.0], "optB88-vdW": [6.2, 6.0, 5.9], "spread": [0.0, 0.2, 0.2]}}}, "co_reactant_on_what_the_precursor_leaves_at_250_C": {"SiOCH": {"the_fragment": "It's the product of O–H* + MoF₆ → O–MoF₅* + HF. The fragment is taken as given. By r²SCAN+rVV10 at 250 °C and 10 Pa it forms at 10^-3.1 s⁻¹ for each site. An atom that is called the face's may be the fragment's.", "cell": "1.45 nm², 114 atoms before the gas, 1×1 k-points and 570 eV", "whole_molecule": {"held_by": "no bond or hydrogen bond, going by distances", "shortest_distances_Å": {"its H to the face's O": 2.9}, "bader_charge_of_the_bound_molecule_e": 0.0, "binding_energy_eV": {"r²SCAN+rVV10": -0.08, "rev-vdW-DF2": -0.11, "optB88-vdW": -0.15, "HSE06-D3(BJ)": -0.12, "ωB97M-V": -0.1, "spread": "0.07 eV"}, "vibrations": "calculated", "desorption": {"log10_prefactor_per_second_at_400_C": 12.1, "log10_rate_constant_per_second": {"r²SCAN+rVV10": [12.4, 12.4, 12.3], "rev-vdW-DF2": [12.2, 12.2, 12.2], "optB88-vdW": [11.8, 11.9, 11.9], "HSE06-D3(BJ)": [12.1, 12.1, 12.1], "ωB97M-V": [12.2, 12.2, 12.2], "spread": [0.6, 0.5, 0.4]}}}, "fastest_reaction_by_r²SCAN+rVV10_at_400_C": {"equation": "MoF₅* + H₂ → MoHF₄* + HF", "sort": "transfer of its hydrogen to the fragment's F", "lengths_at_its_top_Å": {"H–H, parting": 0.95, "H–F, forming": 1.21, "Mo–H, forming": 1.89}, "barrier_eV": {"r²SCAN+rVV10": 1.56, "rev-vdW-DF2": 1.61, "optB88-vdW": 1.71, "HSE06-D3(BJ)": 1.62, "ωB97M-V": 1.67, "spread": "0.15 eV (10%)"}, "top_eV": {"r²SCAN+rVV10": 1.48, "rev-vdW-DF2": 1.5, "optB88-vdW": 1.56, "HSE06-D3(BJ)": 1.5, "ωB97M-V": 1.57, "spread": "0.09 eV (6%)"}, "reaction_energy_with_the_by_product_in_the_gas_eV": {"r²SCAN+rVV10": 1.38, "rev-vdW-DF2": 1.36, "optB88-vdW": 1.44, "HSE06-D3(BJ)": 0.99, "ωB97M-V": 1.03, "spread": "0.45 eV (33%)"}, "desorption_barrier_of_the_by_product_eV": {"r²SCAN+rVV10": 0.6, "rev-vdW-DF2": 0.47, "optB88-vdW": 0.53, "HSE06-D3(BJ)": 0.36, "ωB97M-V": 0.51, "spread": "0.24 eV (40%)"}, "vibrations": "calculated", "log10_prefactor_per_second_at_400_C": 9.4}, "log10_rate_of_the_fastest_reaction_per_site_per_second": {"r²SCAN+rVV10": [-11.6, -8.3, -6.2], "rev-vdW-DF2": [-11.8, -8.5, -6.3], "optB88-vdW": [-12.4, -8.9, -6.7], "HSE06-D3(BJ)": [-11.8, -8.4, -6.3], "ωB97M-V": [-12.4, -8.9, -6.7], "spread": [0.8, 0.6, 0.5]}}}, "comparison": {"about": "These are calculated steps on ideal slabs, and no forecast of whether or where a film grows, even where the methods agree. A rule that we built on such steps called 22 of 50 published cases of selective deposition rightly (44%), where always saying “no selectivity” gets 25. What follows comes from the same states as the rates above. The precursor's uptake is how often an empty site gains it for at least a second. Where the bound molecule stays that long, every collision is assumed to count, less any that a calculated saddle before that state turns back. Otherwise it's the collisions times the chance of its likeliest reaction that leaves its central atom there. It has a range where a product can fall back or carry that atom off, or where the whole molecule, if it ignored its neighbours, would fill most sites but leaves within a second, as the further step that uses that state up takes a second or no time. Where r²SCAN+rVV10 has a by-product leave within that second, its calculated exit is the further step, and gives no range.", "log10_of_the_precursor's_uptake_on_Mo(110)_over_that_on_SiOCH": {"r²SCAN+rVV10": [7.3, 6.7, 6.2], "rev-vdW-DF2": [9.6, 8.4, 7.7], "optB88-vdW": [8.1, 7.3, 6.7], "spread": [2.3, 1.7, 1.5]}, "at_400_C": "By r²SCAN+rVV10, on Mo(110) the precursor binds by 3.4 eV and stays, and is assumed to be taken up at every collision, which is an upper limit, as any barrier on its way in is left out. On SiOCH the precursor is taken up by reacting (O–H* + MoF₆ → O–MoF₅* + HF), at about 10^-3 s⁻¹. Its calculated uptake is at least tenfold faster on Mo(110) by all 3 methods."}, "run_times": {"about": "Measured hours of all the calculations that this pair draws on, most of which other records share. A card is a GPU.", "programs": ["dft", "dft", "PET-MAD-S 1.6.0", "simple-dftd3 1.7"], "r²SCAN+rVV10": {"core_hours": 1001.02}, "rev-vdW-DF2": {"core_hours": 45.09}, "optB88-vdW": {"core_hours": 56.88}, "HSE06-D3(BJ)": {"core_hours": 0.09, "card_hours": 0.06}, "ωB97M-V": {"core_hours": 0.22, "card_hours": 0.12}, "searches, and other runs": {"core_hours": 124.58, "card_hours": 0.08}}}